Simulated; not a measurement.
{"formula": "SrAg5", "space_group": "P6/mmm", "property": "surface energy and work function", "of": {"face": "(1 0 -1 1)", "terminations": ["SrAg2, with Ag at 1.12 Å beneath it as cut", "Ag, with Ag at 0.56 Å and Ag at 1.12 Å beneath it as cut"]}, "method": {"name": "r²SCAN on a slab", "program": "dft", "known_error": "In our r²SCAN tests, work functions were 0.2 eV too low on average and up to 0.7 (37 faces of 16 crystals), and five elements' mean surface energies within 21% of measurement; compounds' are untested."}, "notes": ["The surface stress is rough: in our test on one face of a metal, it went from 0.8 to 1.9 N/m with the mesh and the thickness.", "The cut breaks 23.4 Ag–Ag (2.83 to 3.29 Å) and 23.4 Sr–Ag (3.29 to 3.67 Å) bonds per nm², for the two new faces together.", "The slab's two sides differ, so its energy and stress are their means, and any pair of numbers is in the order of the terminations.", "The slab is bare and stoichiometric. A learned potential (PET-OMat) chose its cut and starting positions, from which r²SCAN relaxed it, with its middle held. A reconstruction may have been missed, and no other thickness was tried."], "structure": {"cell": {"a": 5.705, "c": 4.603}, "sites": [["Sr", "1a", 0, 0, 0], ["Ag", "2c", "1/3", "2/3", 0], ["Ag", "3g", 0.5, 0, 0.5]], "relaxed_in": "r²SCAN", "starting_structure": "a measured one from the Crystallography Open Database", "slab": {"atoms": 30, "thickness_A": 16.8, "surface_cell": {"a": 5.71, "b": 7.33, "gamma": 67.1}}}, "values": {"mean_surface_energy_J_per_m2": 0.89, "work_function_eV": [3.01, 4.05], "mean_tensile_surface_stress_averaged_over_directions_N_per_m": 0.8, "outer_atoms_move_out_from_slab_middle_A": [{"Ag": -0.15, "Sr": -0.19}, {"Ag": -0.11}]}, "ground_state": {"method": "r²SCAN", "program": "dft", "energy_above_hull_meV_per_atom": 0, "magnetic_order": "none"}, "notes_on_the_results": {"notes": ["Another cut of this face gives 0.88 J/m², as the mean of its two sides.", "Another cut of this face gives 0.89 J/m²."]}, "run_times": {"this_property": ["The learned potential PET-OMat, first guess at the structure, which DFT may not use (6 atoms): 15 s on 4 vCPUs (AMD EPYC).", "The learned potential PET-OMat, screening and relaxations of candidate slabs, 3 runs (at most 112 atoms): from 33 s (1 face) to 2.9 min (12 faces) on 16 vCPUs, summing to 4.2 min.", "r²SCAN relaxation in a fixed cell, 6 runs (cell with vacuum): from 16 s (18 atoms, 49 k-points, 3 steps) to 3.3 min (60 atoms, 20 k-points, 4 steps) on 16 vCPUs (AMD EPYC), summing to 9.2 min.", "r²SCAN single point, 7 runs: from 30 s (18 atoms, 120 k-points, cell with vacuum) to 4.4 min (60 atoms, 40 k-points, cell with vacuum) on 16 vCPUs (AMD EPYC), summing to 14 min.", "r²SCAN single point, 4 runs: from 16 s (6 atoms, 1,500 k-points) to 59 s (6 atoms, 1,680 k-points) on 4 vCPUs (AMD EPYC), summing to 2.6 min.", "Together these used 7.5 vCPU-hours.", "These runs were for 6 cuts of its faces together."]}}